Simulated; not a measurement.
{"material": "amorphous Ca₀.₇Si₀.₃O₀.₉₅N₀.₂₄ on GaN", "family": "amorphous insulators on GaN and silicon carbide", "design": {"channel": "GaN", "host": "Ca", "guest": "Si", "share": 0.3, "nitrogen": 0.2}, "what": "one periodic stack of amorphous Ca₀.₇Si₀.₃O₀.₉₅N₀.₂₄ and GaN(0001), with two interfaces", "formula": "Ca40Ga120H18N136O59Si17", "method": "Quenched from the melt with the learned potential PET-MAD, and partly relaxed in r²SCAN with the channel's inner planes held. The barriers use this stack's line-up, HSE06 edges for the channel, and dielectric-dependent PBE0 edges for the vibrating glass. The channel is two mirrored halves, whose backs are capped with hydrogen and face each other across a gap.", "check_against_measurements": {"summary": "Barriers for holes were compared with 18 photoemission values from three groups, mostly of simple oxides on GaN. A change of insulator within one group's values was 0.63 eV off, against 1.03 eV for predicting no change, but among the metal oxides alone it was hardly better than predicting no change. Barriers for electrons failed the same check (1.6 eV off, no better than no change), and oxynitrides, the interface's own dipole and the other properties are unchecked.", "properties": {"barrier for holes": {"bar": "missed, with an error in a change of 0.63 eV, where 0.5 was allowed and predicting no change gives 1.03", "least_change_taken_as_resolved": "0.65 eV"}}, "failed": {"barrier for electrons": "an error in a change of 1.63 eV, against a bar of 0.50 and 1.60 for predicting no change"}}, "known_limit": "Against 12 measured cases on GaN and SiC, ten of this method's conduction edges were within about 0.8 eV, as often high as low. MgO's was about 3 eV too low, and that of an oxide of Al and Ti 1.5 eV too high. So a change in the barrier for electrons between insulators was no better than predicting none.", "caveats": ["By our own rule, a cell is partly crystallised if its cations' strongest Bragg peak is over half a perfect crystal's. Glassy ones have 0.15 to 0.4 of it, and some lie between.", "The hybrid's gaps of these glasses can miss those of real films by about 2 eV either way. Silica's is 9.9 eV against a measured 8.9 (Afanas'ev and Stesmans, 2000), and MgO's barriers on GaN are 2.3 eV for holes and 0.1 for electrons, against a measured 1.2 and 2.8 (Supardan and colleagues, 2019)."], "quench_ps": 13.8, "partly_crystallised": false, "strongest_bragg_peak_of_the_cations": 0.291, "barriers_ev": {"electrons": 1.594, "holes": 0.065}, "r2scan_gap_at_one_k_point_ev": 1.089, "largest_force_left_ev_angstrom": 0.115, "structure_from_learned_potential": {"lattice_angstrom": [[9.567, 5.524, 0.0], [-9.567, 5.524, 0.0], [0.0, 0.0, 49.478]], "sites_fractional": [["Ga", 0.0017, 0.4977, 0.568], ["Ga", 0.1584, 0.828, 0.5677], ["Ga", 0.9969, 0.9954, 0.5635], ["Ga", 0.1659, 0.3338, 0.5669], ["Ga", 0.3311, 0.6636, 0.5695], ["Ga", 0.3325, 0.1682, 0.558], ["Ga", 0.5032, 0.5045, 0.5727], ["Ga", 0.6665, 0.8286, 0.5654], ["Ga", 0.5002, 0.9935, 0.5684], ["Ga", 0.6581, 0.3247, 0.5683], ["Ga", 0.8316, 0.6652, 0.569], ["Ga", 0.8358, 0.1654, 0.5654], ["N", 0.1673, 0.6671, 0.5545], ["N", 0.3323, 0.9986, 0.5552], ["N", 0.165, 0.167, 0.5525], ["N", 0.3352, 0.4981, 0.556], ["N", 0.4972, 0.8285, 0.5544], ["N", 0.4989, 0.3374, 0.5546], ["N", 0.6641, 0.6602, 0.5538], ["N", 0.8307, 0.9974, 0.5526], ["N", 0.665, 0.1617, 0.5547], ["N", 0.8292, 0.4941, 0.5557], ["N", 0.9966, 0.829, 0.5532], ["N", 0.001, 0.3326, 0.5534], ["Ga", 0.1671, 0.6661, 0.5152], ["Ga", 0.3332, 0.997, 0.5141], ["Ga", 0.1647, 0.1674, 0.5129], ["Ga", 0.3351, 0.5005, 0.5159], ["Ga", 0.4992, 0.8319, 0.515], ["Ga", 0.5033, 0.3381, 0.5143], ["Ga", 0.6664, 0.665, 0.515], ["Ga", 0.8319, 0.9993, 0.5137], ["Ga", 0.6664, 0.1662, 0.515], ["Ga", 0.8334, 0.4999, 0.5158], ["Ga", 0.9989, 0.8313, 0.5142], ["Ga", 0.0003, 0.334, 0.5143], ["N", 0.0, 0.5, 0.5016], ["N", 0.1667, 0.8333, 0.5016], ["N", 0.0, 0.0, 0.5016], ["N", 0.1667, 0.3333, 0.5016], ["N", 0.3333, 0.6667, 0.5016], ["N", 0.3333, 0.1667, 0.5016], ["N", 0.5, 0.5, 0.5016], ["N", 0.6667, 0.8333, 0.5016], ["N", 0.5, 0.0, 0.5016], ["N", 0.6667, 0.3333, 0.5016], ["N", 0.8333, 0.6667, 0.5016], ["N", 0.8333, 0.1667, 0.5016], ["Ga", 0.0, 0.5, 0.4621], ["Ga", 0.1667, 0.8333, 0.4621], ["Ga", 0.0, 0.0, 0.4621], ["Ga", 0.1667, 0.3333, 0.4621], ["Ga", 0.3333, 0.6667, 0.4621], ["Ga", 0.3333, 0.1667, 0.4621], ["Ga", 0.5, 0.5, 0.4621], ["Ga", 0.6667, 0.8333, 0.4621], ["Ga", 0.5, 0.0, 0.4621], ["Ga", 0.6667, 0.3333, 0.4621], ["Ga", 0.8333, 0.6667, 0.4621], ["Ga", 0.8333, 0.1667, 0.4621], ["N", 0.1667, 0.6667, 0.4492], ["N", 0.3333, 1.0, 0.4492], ["N", 0.1667, 0.1667, 0.4492], ["N", 0.3333, 0.5, 0.4492], ["N", 0.5, 0.8333, 0.4492], ["N", 0.5, 0.3333, 0.4492], ["N", 0.6667, 0.6667, 0.4492], ["N", 0.8333, 1.0, 0.4492], ["N", 0.6667, 0.1667, 0.4492], ["N", 0.8333, 0.5, 0.4492], ["N", 0.0, 0.8333, 0.4492], ["N", 1.0, 0.3333, 0.4492], ["Ga", 0.1667, 0.6667, 0.4096], ["Ga", 0.3333, 1.0, 0.4096], ["Ga", 0.1667, 0.1667, 0.4096], ["Ga", 0.3333, 0.5, 0.4096], ["Ga", 0.5, 0.8333, 0.4096], ["Ga", 0.5, 0.3333, 0.4096], ["Ga", 0.6667, 0.6667, 0.4096], ["Ga", 0.8333, 1.0, 0.4096], ["Ga", 0.6667, 0.1667, 0.4096], ["Ga", 0.8333, 0.5, 0.4096], ["Ga", 0.0, 0.8333, 0.4096], ["Ga", 1.0, 0.3333, 0.4096], ["N", 0.0, 0.5, 0.3967], ["N", 0.1667, 0.8333, 0.3967], ["N", 0.0, 0.0, 0.3967], ["N", 0.1667, 0.3333, 0.3967], ["N", 0.3333, 0.6667, 0.3967], ["N", 0.3333, 0.1667, 0.3967], ["N", 0.5, 0.5, 0.3967], ["N", 0.6667, 0.8333, 0.3967], ["N", 0.5, 0.0, 0.3967], ["N", 0.6667, 0.3333, 0.3967], ["N", 0.8333, 0.6667, 0.3967], ["N", 0.8333, 0.1667, 0.3967], ["Ga", 0.0, 0.5, 0.3571], ["Ga", 0.1667, 0.8333, 0.3571], ["Ga", 0.0, 0.0, 0.3571], ["Ga", 0.1667, 0.3333, 0.3571], ["Ga", 0.3333, 0.6667, 0.3571], ["Ga", 0.3333, 0.1667, 0.3571], ["Ga", 0.5, 0.5, 0.3571], ["Ga", 0.6667, 0.8333, 0.3571], ["Ga", 0.5, 0.0, 0.3571], ["Ga", 0.6667, 0.3333, 0.3571], ["Ga", 0.8333, 0.6667, 0.3571], ["Ga", 0.8333, 0.1667, 0.3571], ["N", 0.1667, 0.6667, 0.3442], ["N", 0.3333, 1.0, 0.3442], ["N", 0.1667, 0.1667, 0.3442], ["N", 0.3333, 0.5, 0.3442], ["N", 0.5, 0.8333, 0.3442], ["N", 0.5, 0.3333, 0.3442], ["N", 0.6667, 0.6667, 0.3442], ["N", 0.8333, 1.0, 0.3442], ["N", 0.6667, 0.1667, 0.3442], ["N", 0.8333, 0.5, 0.3442], ["N", 0.0, 0.8333, 0.3442], ["N", 1.0, 0.3333, 0.3442], ["H", 0.3333, 1.0, 0.3236], ["H", 0.1667, 0.1667, 0.3236], ["H", 0.3333, 0.5, 0.3236], ["H", 0.5, 0.8333, 0.3236], ["H", 0.6667, 0.6667, 0.3236], ["H", 0.6667, 0.1667, 0.3236], ["H", 0.8333, 0.5, 0.3236], ["H", 0.0, 0.8333, 0.3236], ["H", 1.0, 0.3333, 0.3236], ["Ga", 0.0026, 0.507, 0.0008], ["Ga", 0.1834, 0.8572, 0.9984], ["Ga", 0.9861, 0.9893, 0.9996], ["Ga", 0.1683, 0.3331, 0.9977], ["Ga", 0.3405, 0.6813, 0.9984], ["Ga", 0.3183, 0.1401, 0.9991], ["Ga", 0.4919, 0.4977, 0.9996], ["Ga", 0.6901, 0.8366, 0.9999], ["Ga", 0.5113, 0.006, 0.0079], ["Ga", 0.6708, 0.3488, 0.999], ["Ga", 0.8367, 0.6885, 1.0], ["Ga", 0.8339, 0.1685, 0.9987], ["N", 0.1714, 0.679, 0.0111], ["N", 0.3455, 0.0, 0.0171], ["N", 0.1608, 0.1614, 0.0115], ["N", 0.3294, 0.5063, 0.0121], ["N", 0.5163, 0.839, 0.0121], ["N", 0.4903, 0.3246, 0.0104], ["N", 0.6601, 0.6598, 0.014], ["N", 0.8358, 0.009, 0.015], ["N", 0.6732, 0.1808, 0.0123], ["N", 0.8368, 0.5143, 0.0125], ["N", 0.0106, 0.8388, 0.0138], ["N", 0.0017, 0.3366, 0.0119], ["Ga", 0.1676, 0.6691, 0.0515], ["Ga", 0.3328, 0.9998, 0.0549], ["Ga", 0.1652, 0.1661, 0.0515], ["Ga", 0.3322, 0.5004, 0.0517], ["Ga", 0.5019, 0.8315, 0.0528], ["Ga", 0.4981, 0.3315, 0.0513], ["Ga", 0.6657, 0.6652, 0.0529], ["Ga", 0.834, 0.0013, 0.0532], ["Ga", 0.6702, 0.1709, 0.0529], ["Ga", 0.8342, 0.5027, 0.0521], ["Ga", 0.0016, 0.8339, 0.0527], ["Ga", 0.0009, 0.3333, 0.0516], ["N", 0.0, 0.5, 0.0654], ["N", 0.1667, 0.8333, 0.0654], ["N", 0.0, 0.0, 0.0654], ["N", 0.1667, 0.3333, 0.0654], ["N", 0.3333, 0.6667, 0.0654], ["N", 0.3333, 0.1667, 0.0654], ["N", 0.5, 0.5, 0.0654], ["N", 0.6667, 0.8333, 0.0654], ["N", 0.5, 0.0, 0.0654], ["N", 0.6667, 0.3333, 0.0654], ["N", 0.8333, 0.6667, 0.0654], ["N", 0.8333, 0.1667, 0.0654], ["Ga", 0.0, 0.5, 0.105], ["Ga", 0.1667, 0.8333, 0.105], ["Ga", 0.0, 0.0, 0.105], ["Ga", 0.1667, 0.3333, 0.105], ["Ga", 0.3333, 0.6667, 0.105], ["Ga", 0.3333, 0.1667, 0.105], ["Ga", 0.5, 0.5, 0.105], ["Ga", 0.6667, 0.8333, 0.105], ["Ga", 0.5, 0.0, 0.105], ["Ga", 0.6667, 0.3333, 0.105], ["Ga", 0.8333, 0.6667, 0.105], ["Ga", 0.8333, 0.1667, 0.105], ["N", 0.1667, 0.6667, 0.1179], ["N", 0.3333, 1.0, 0.1179], ["N", 0.1667, 0.1667, 0.1179], ["N", 0.3333, 0.5, 0.1179], ["N", 0.5, 0.8333, 0.1179], ["N", 0.5, 0.3333, 0.1179], ["N", 0.6667, 0.6667, 0.1179], ["N", 0.8333, 1.0, 0.1179], ["N", 0.6667, 0.1667, 0.1179], ["N", 0.8333, 0.5, 0.1179], ["N", 0.0, 0.8333, 0.1179], ["N", 1.0, 0.3333, 0.1179], ["Ga", 0.1667, 0.6667, 0.1575], ["Ga", 0.3333, 1.0, 0.1575], ["Ga", 0.1667, 0.1667, 0.1575], ["Ga", 0.3333, 0.5, 0.1575], ["Ga", 0.5, 0.8333, 0.1575], ["Ga", 0.5, 0.3333, 0.1575], ["Ga", 0.6667, 0.6667, 0.1575], ["Ga", 0.8333, 1.0, 0.1575], ["Ga", 0.6667, 0.1667, 0.1575], ["Ga", 0.8333, 0.5, 0.1575], ["Ga", 0.0, 0.8333, 0.1575], ["Ga", 1.0, 0.3333, 0.1575], ["N", 0.0, 0.5, 0.1704], ["N", 0.1667, 0.8333, 0.1704], ["N", 0.0, 0.0, 0.1704], ["N", 0.1667, 0.3333, 0.1704], ["N", 0.3333, 0.6667, 0.1704], ["N", 0.3333, 0.1667, 0.1704], ["N", 0.5, 0.5, 0.1704], ["N", 0.6667, 0.8333, 0.1704], ["N", 0.5, 0.0, 0.1704], ["N", 0.6667, 0.3333, 0.1704], ["N", 0.8333, 0.6667, 0.1704], ["N", 0.8333, 0.1667, 0.1704], ["Ga", 0.0, 0.5, 0.21], ["Ga", 0.1667, 0.8333, 0.21], ["Ga", 0.0, 0.0, 0.21], ["Ga", 0.1667, 0.3333, 0.21], ["Ga", 0.3333, 0.6667, 0.21], ["Ga", 0.3333, 0.1667, 0.21], ["Ga", 0.5, 0.5, 0.21], ["Ga", 0.6667, 0.8333, 0.21], ["Ga", 0.5, 0.0, 0.21], ["Ga", 0.6667, 0.3333, 0.21], ["Ga", 0.8333, 0.6667, 0.21], ["Ga", 0.8333, 0.1667, 0.21], ["N", 0.1667, 0.6667, 0.2229], ["N", 0.3333, 1.0, 0.2229], ["N", 0.1667, 0.1667, 0.2229], ["N", 0.3333, 0.5, 0.2229], ["N", 0.5, 0.8333, 0.2229], ["N", 0.5, 0.3333, 0.2229], ["N", 0.6667, 0.6667, 0.2229], ["N", 0.8333, 1.0, 0.2229], ["N", 0.6667, 0.1667, 0.2229], ["N", 0.8333, 0.5, 0.2229], ["N", 0.0, 0.8333, 0.2229], ["N", 1.0, 0.3333, 0.2229], ["H", 0.3333, 1.0, 0.2435], ["H", 0.1667, 0.1667, 0.2435], ["H", 0.3333, 0.5, 0.2435], ["H", 0.5, 0.8333, 0.2435], ["H", 0.6667, 0.6667, 0.2435], ["H", 0.6667, 0.1667, 0.2435], ["H", 0.8333, 0.5, 0.2435], ["H", 0.0, 0.8333, 0.2435], ["H", 1.0, 0.3333, 0.2435], ["N", 0.5263, 0.5263, 0.6119], ["Si", 0.9688, 0.8468, 0.7951], ["Si", 0.9443, 0.6747, 0.8389], ["Ca", 0.2428, 0.5526, 0.6982], ["Si", 0.0875, 0.1523, 0.893], ["O", 0.2403, 0.7427, 0.7167], ["O", 0.578, 0.8574, 0.8015], ["O", 0.2048, 0.1925, 0.7524], ["Ca", 0.7669, 0.9562, 0.9366], ["O", 0.8549, 0.1801, 0.702], ["O", 0.5379, 0.3998, 0.9125], ["O", 0.3937, 0.1775, 0.7854], ["Ca", 0.3978, 0.3669, 0.8783], ["O", 0.8852, 0.8924, 0.7737], ["Ca", 0.5264, 0.348, 0.6416], ["O", 0.3718, 0.6637, 0.7703], ["O", 0.4056, 0.6664, 0.6671], ["Si", 0.0022, 0.1568, 0.6141], ["Si", 0.9395, 0.3213, 0.7699], ["O", 0.7021, 0.4048, 0.9624], ["O", 0.4186, 0.929, 0.7755], ["O", 0.0839, 0.9898, 0.8103], ["Si", 0.2409, 0.0298, 0.6764], ["O", 0.4801, 0.4981, 0.9629], ["Si", 0.417, 0.7976, 0.7913], ["Ca", 0.2693, 0.9633, 0.8043], ["N", 0.9868, 0.1247, 0.6473], ["Ca", 0.0388, 0.6224, 0.899], ["O", 0.1428, 0.4978, 0.9136], ["O", 0.5686, 0.4445, 0.6814], ["O", 0.1467, 0.3136, 0.8797], ["Ca", 0.6909, 0.8775, 0.7527], ["Si", 0.7475, 0.152, 0.7277], ["N", 0.2449, 0.0056, 0.9677], ["O", 0.9991, 0.5793, 0.8225], ["Si", 0.4364, 0.5617, 0.7593], ["O", 0.7196, 0.7464, 0.6488], ["O", 0.4817, 0.3284, 0.7434], ["Ca", 0.7409, 0.4095, 0.6957], ["Ca", 0.4408, 0.8943, 0.6909], ["N", 0.8278, 0.6778, 0.6068], ["Ca", 0.3777, 0.3188, 0.7042], ["N", 0.8601, 0.7373, 0.8207], ["O", 0.6129, 0.9813, 0.6603], ["Ca", 0.6786, 0.1417, 0.6284], ["O", 0.3698, 0.4208, 0.7792], ["Si", 0.6834, 0.6815, 0.6175], ["N", 0.305, 0.7524, 0.8176], ["Ca", 0.047, 0.8807, 0.941], ["O", 0.0528, 0.4236, 0.7473], ["Ca", 0.7948, 0.9729, 0.6778], ["Si", 0.2105, 0.4908, 0.8847], ["O", 0.8639, 0.1616, 0.6029], ["Ca", 0.9564, 0.3216, 0.6651], ["O", 0.606, 0.993, 0.7259], ["Ca", 0.454, 0.0948, 0.7392], ["O", 0.1809, 0.3303, 0.9606], ["O", 0.2168, 0.888, 0.6597], ["Ca", 0.5905, 0.6511, 0.6889], ["Ca", 0.0392, 0.1281, 0.7859], ["O", 0.6223, 0.2931, 0.6048], ["O", 0.869, 0.6219, 0.8683], ["Ca", 0.2137, 0.9834, 0.8741], ["O", 0.4995, 0.858, 0.896], ["Ca", 0.1372, 0.6582, 0.7556], ["Si", 0.1654, 0.6624, 0.8367], ["Ca", 0.9847, 0.3009, 0.9384], ["O", 0.2349, 0.1667, 0.9041], ["Ca", 0.825, 0.4779, 0.6213], ["O", 0.6755, 0.8141, 0.6022], ["O", 0.6026, 0.764, 0.8571], ["Ca", 0.3663, 0.2707, 0.9429], ["Ca", 0.8249, 0.8204, 0.8687], ["O", 0.1481, 0.8429, 0.6045], ["Ca", 0.313, 0.4799, 0.6336], ["O", 0.067, 0.5509, 0.6674], ["O", 0.8935, 0.6336, 0.9362], ["N", 0.3869, 0.5679, 0.8904], ["O", 0.3965, 0.05, 0.8453], ["Si", 0.5306, 0.7307, 0.8881], ["Ca", 0.0574, 0.2322, 0.7243], ["N", 0.1441, 0.5497, 0.861], ["O", 0.0563, 0.7912, 0.7772], ["Ca", 0.526, 0.9243, 0.8466], ["Si", 0.8503, 0.4741, 0.9457], ["O", 0.1162, 0.783, 0.8478], ["Ca", 0.6642, 0.5919, 0.9376], ["O", 0.0101, 0.497, 0.6045], ["O", 0.6005, 0.644, 0.7675], ["N", 0.8454, 0.1509, 0.7568], ["O", 0.9683, 0.1094, 0.9159], ["O", 0.8028, 0.1284, 0.9628], ["O", 0.3253, 0.6513, 0.6065], ["Ca", 0.6222, 0.6774, 0.8131], ["Ca", 0.9398, 0.8372, 0.7307], ["Ca", 0.5165, 0.811, 0.6307], ["O", 0.3671, 0.0713, 0.6979], ["O", 0.1449, 0.302, 0.6046], ["N", 0.6698, 0.1672, 0.8335], ["O", 0.3587, 0.7322, 0.9624], ["Ca", 0.9819, 0.8721, 0.6314], ["O", 0.8335, 0.3695, 0.7833], ["Ca", 0.9078, 0.3486, 0.8288], ["O", 0.4033, 0.5342, 0.7274], ["Ca", 0.0672, 0.7118, 0.6916], ["Si", 0.3608, 0.2767, 0.7663], ["N", 0.8329, 0.8385, 0.9719], ["Ca", 0.3604, 0.8805, 0.9325], ["Ca", 0.7275, 0.4602, 0.7552], ["O", 0.8443, 0.3927, 0.9179], ["O", 0.8884, 0.6154, 0.7223], ["O", 0.027, 0.0237, 0.8716], ["N", 0.0874, 0.0165, 0.6889], ["Ca", 0.1655, 0.6749, 0.629], ["O", 0.9756, 0.4781, 0.9639], ["O", 0.4877, 0.979, 0.6054], ["Ca", 0.6502, 0.1313, 0.7863], ["N", 0.5489, 0.3456, 0.8503], ["O", 0.0131, 0.0279, 0.6001], ["O", 0.175, 0.8466, 0.9101], ["Ca", 0.325, 0.543, 0.9415], ["O", 0.7526, 0.3302, 0.6554], ["Si", 0.5419, 0.2016, 0.8408], ["Ca", 0.6994, 0.4059, 0.8864], ["N", 0.1761, 0.3212, 0.6832], ["Si", 0.1311, 0.1674, 0.6673], ["N", 0.6872, 0.2617, 0.733], ["O", 0.6676, 0.7555, 0.9072], ["N", 0.2805, 0.1643, 0.6528], ["O", 0.7565, 0.832, 0.7135], ["Ca", 0.3265, 0.0255, 0.6197], ["O", 0.0191, 0.3083, 0.7971]]}, "structure_after_r2scan": {"lattice_angstrom": [[9.567, 5.524, 0.0], [-9.567, 5.524, 0.0], [0.0, 0.0, 49.478]], "sites_fractional": [["Ga", 0.0006, 0.4972, 0.5681], ["Ga", 0.1579, 0.8279, 0.5678], ["Ga", 0.9966, 0.9951, 0.5638], ["Ga", 0.165, 0.3329, 0.5667], ["Ga", 0.3303, 0.6627, 0.5694], ["Ga", 0.3331, 0.1686, 0.5581], ["Ga", 0.503, 0.504, 0.5725], ["Ga", 0.6665, 0.8279, 0.5654], ["Ga", 0.4998, 0.9933, 0.5684], ["Ga", 0.6613, 0.3271, 0.569], ["Ga", 0.8312, 0.6635, 0.5695], ["Ga", 0.8351, 0.1651, 0.5653], ["N", 0.1669, 0.667, 0.5545], ["N", 0.3319, 0.9981, 0.555], ["N", 0.1647, 0.1663, 0.5526], ["N", 0.3344, 0.4971, 0.5558], ["N", 0.4974, 0.8282, 0.5544], ["N", 0.5002, 0.3371, 0.5548], ["N", 0.6646, 0.6601, 0.5538], ["N", 0.8307, 0.9971, 0.5527], ["N", 0.6649, 0.1621, 0.5548], ["N", 0.8301, 0.4949, 0.5554], ["N", 0.9959, 0.8288, 0.5534], ["N", 0.0006, 0.3323, 0.5533], ["Ga", 0.167, 0.6661, 0.5153], ["Ga", 0.3331, 0.9969, 0.5143], ["Ga", 0.1646, 0.1674, 0.5131], ["Ga", 0.335, 0.5005, 0.5159], ["Ga", 0.4992, 0.8319, 0.5151], ["Ga", 0.5038, 0.3383, 0.5146], ["Ga", 0.6667, 0.665, 0.5152], ["Ga", 0.8319, 0.9993, 0.5139], ["Ga", 0.6663, 0.1664, 0.5152], ["Ga", 0.8334, 0.5, 0.5158], ["Ga", 0.9986, 0.8311, 0.5145], ["Ga", 0.0003, 0.3342, 0.5144], ["N", 0.0, 0.5, 0.5016], ["N", 0.1667, 0.8333, 0.5016], ["N", 0.0, 0.0, 0.5016], ["N", 0.1667, 0.3333, 0.5016], ["N", 0.3333, 0.6667, 0.5016], ["N", 0.3333, 0.1667, 0.5016], ["N", 0.5, 0.5, 0.5016], ["N", 0.6667, 0.8333, 0.5016], ["N", 0.5, 0.0, 0.5016], ["N", 0.6667, 0.3333, 0.5016], ["N", 0.8333, 0.6667, 0.5016], ["N", 0.8333, 0.1667, 0.5016], ["Ga", 0.0, 0.5, 0.4621], ["Ga", 0.1667, 0.8333, 0.4621], ["Ga", 0.0, 0.0, 0.4621], ["Ga", 0.1667, 0.3333, 0.4621], ["Ga", 0.3333, 0.6667, 0.4621], ["Ga", 0.3333, 0.1667, 0.4621], ["Ga", 0.5, 0.5, 0.4621], ["Ga", 0.6667, 0.8333, 0.4621], ["Ga", 0.5, 0.0, 0.4621], ["Ga", 0.6667, 0.3333, 0.4621], ["Ga", 0.8333, 0.6667, 0.4621], ["Ga", 0.8333, 0.1667, 0.4621], ["N", 0.1667, 0.6667, 0.4492], ["N", 0.3333, 1.0, 0.4492], ["N", 0.1667, 0.1667, 0.4492], ["N", 0.3333, 0.5, 0.4492], ["N", 0.5, 0.8333, 0.4492], ["N", 0.5, 0.3333, 0.4492], ["N", 0.6667, 0.6667, 0.4492], ["N", 0.8333, 1.0, 0.4492], ["N", 0.6667, 0.1667, 0.4492], ["N", 0.8333, 0.5, 0.4492], ["N", 0.0, 0.8333, 0.4492], ["N", 1.0, 0.3333, 0.4492], ["Ga", 0.1667, 0.6667, 0.4096], ["Ga", 0.3333, 1.0, 0.4096], ["Ga", 0.1667, 0.1667, 0.4096], ["Ga", 0.3333, 0.5, 0.4096], ["Ga", 0.5, 0.8333, 0.4096], ["Ga", 0.5, 0.3333, 0.4096], ["Ga", 0.6667, 0.6667, 0.4096], ["Ga", 0.8333, 1.0, 0.4096], ["Ga", 0.6667, 0.1667, 0.4096], ["Ga", 0.8333, 0.5, 0.4096], ["Ga", 0.0, 0.8333, 0.4096], ["Ga", 1.0, 0.3333, 0.4096], ["N", 0.0, 0.5, 0.3967], ["N", 0.1667, 0.8333, 0.3967], ["N", 0.0, 0.0, 0.3967], ["N", 0.1667, 0.3333, 0.3967], ["N", 0.3333, 0.6667, 0.3967], ["N", 0.3333, 0.1667, 0.3967], ["N", 0.5, 0.5, 0.3967], ["N", 0.6667, 0.8333, 0.3967], ["N", 0.5, 0.0, 0.3967], ["N", 0.6667, 0.3333, 0.3967], ["N", 0.8333, 0.6667, 0.3967], ["N", 0.8333, 0.1667, 0.3967], ["Ga", 0.0, 0.5, 0.3571], ["Ga", 0.1667, 0.8333, 0.3571], ["Ga", 0.0, 0.0, 0.3571], ["Ga", 0.1667, 0.3333, 0.3571], ["Ga", 0.3333, 0.6667, 0.3571], ["Ga", 0.3333, 0.1667, 0.3571], ["Ga", 0.5, 0.5, 0.3571], ["Ga", 0.6667, 0.8333, 0.3571], ["Ga", 0.5, 0.0, 0.3571], ["Ga", 0.6667, 0.3333, 0.3571], ["Ga", 0.8333, 0.6667, 0.3571], ["Ga", 0.8333, 0.1667, 0.3571], ["N", 0.1667, 0.6667, 0.3442], ["N", 0.3333, 1.0, 0.3442], ["N", 0.1667, 0.1667, 0.3442], ["N", 0.3333, 0.5, 0.3442], ["N", 0.5, 0.8333, 0.3442], ["N", 0.5, 0.3333, 0.3442], ["N", 0.6667, 0.6667, 0.3442], ["N", 0.8333, 1.0, 0.3442], ["N", 0.6667, 0.1667, 0.3442], ["N", 0.8333, 0.5, 0.3442], ["N", 0.0, 0.8333, 0.3442], ["N", 1.0, 0.3333, 0.3442], ["H", 0.3333, 1.0, 0.3236], ["H", 0.1667, 0.1667, 0.3236], ["H", 0.3333, 0.5, 0.3236], ["H", 0.5, 0.8333, 0.3236], ["H", 0.6667, 0.6667, 0.3236], ["H", 0.6667, 0.1667, 0.3236], ["H", 0.8333, 0.5, 0.3236], ["H", 0.0, 0.8333, 0.3236], ["H", 1.0, 0.3333, 0.3236], ["Ga", 0.0012, 0.5055, 0.0008], ["Ga", 0.1818, 0.8568, 0.9983], ["Ga", 0.9857, 0.9881, 0.9993], ["Ga", 0.1671, 0.332, 0.9977], ["Ga", 0.3396, 0.6801, 0.9981], ["Ga", 0.3177, 0.1401, 0.9993], ["Ga", 0.4912, 0.4967, 0.9994], ["Ga", 0.6893, 0.8355, 0.9999], ["Ga", 0.5103, 0.0051, 0.0073], ["Ga", 0.6698, 0.3476, 0.9991], ["Ga", 0.8356, 0.6877, 0.9996], ["Ga", 0.8324, 0.1663, 0.9988], ["N", 0.1705, 0.6779, 0.0109], ["N", 0.3447, 0.9991, 0.0169], ["N", 0.1603, 0.161, 0.0116], ["N", 0.3288, 0.5055, 0.012], ["N", 0.5152, 0.8382, 0.0119], ["N", 0.4901, 0.3244, 0.0106], ["N", 0.6595, 0.6588, 0.014], ["N", 0.8354, 0.0075, 0.015], ["N", 0.6722, 0.1797, 0.0123], ["N", 0.8361, 0.5136, 0.0125], ["N", 0.0092, 0.8377, 0.0138], ["N", 0.0006, 0.3353, 0.0119], ["Ga", 0.1675, 0.6692, 0.0513], ["Ga", 0.3328, 0.9998, 0.0548], ["Ga", 0.1648, 0.1659, 0.0515], ["Ga", 0.3321, 0.5003, 0.0515], ["Ga", 0.502, 0.8316, 0.0526], ["Ga", 0.498, 0.3315, 0.0512], ["Ga", 0.6656, 0.665, 0.0528], ["Ga", 0.8341, 0.0012, 0.0532], ["Ga", 0.6698, 0.1706, 0.0528], ["Ga", 0.8341, 0.5029, 0.052], ["Ga", 0.0013, 0.8338, 0.0527], ["Ga", 0.0007, 0.333, 0.0516], ["N", 0.0, 0.5, 0.0654], ["N", 0.1667, 0.8333, 0.0654], ["N", 0.0, 0.0, 0.0654], ["N", 0.1667, 0.3333, 0.0654], ["N", 0.3333, 0.6667, 0.0654], ["N", 0.3333, 0.1667, 0.0654], ["N", 0.5, 0.5, 0.0654], ["N", 0.6667, 0.8333, 0.0654], ["N", 0.5, 0.0, 0.0654], ["N", 0.6667, 0.3333, 0.0654], ["N", 0.8333, 0.6667, 0.0654], ["N", 0.8333, 0.1667, 0.0654], ["Ga", 0.0, 0.5, 0.105], ["Ga", 0.1667, 0.8333, 0.105], ["Ga", 0.0, 0.0, 0.105], ["Ga", 0.1667, 0.3333, 0.105], ["Ga", 0.3333, 0.6667, 0.105], ["Ga", 0.3333, 0.1667, 0.105], ["Ga", 0.5, 0.5, 0.105], ["Ga", 0.6667, 0.8333, 0.105], ["Ga", 0.5, 0.0, 0.105], ["Ga", 0.6667, 0.3333, 0.105], ["Ga", 0.8333, 0.6667, 0.105], ["Ga", 0.8333, 0.1667, 0.105], ["N", 0.1667, 0.6667, 0.1179], ["N", 0.3333, 1.0, 0.1179], ["N", 0.1667, 0.1667, 0.1179], ["N", 0.3333, 0.5, 0.1179], ["N", 0.5, 0.8333, 0.1179], ["N", 0.5, 0.3333, 0.1179], ["N", 0.6667, 0.6667, 0.1179], ["N", 0.8333, 1.0, 0.1179], ["N", 0.6667, 0.1667, 0.1179], ["N", 0.8333, 0.5, 0.1179], ["N", 0.0, 0.8333, 0.1179], ["N", 1.0, 0.3333, 0.1179], ["Ga", 0.1667, 0.6667, 0.1575], ["Ga", 0.3333, 1.0, 0.1575], ["Ga", 0.1667, 0.1667, 0.1575], ["Ga", 0.3333, 0.5, 0.1575], ["Ga", 0.5, 0.8333, 0.1575], ["Ga", 0.5, 0.3333, 0.1575], ["Ga", 0.6667, 0.6667, 0.1575], ["Ga", 0.8333, 1.0, 0.1575], ["Ga", 0.6667, 0.1667, 0.1575], ["Ga", 0.8333, 0.5, 0.1575], ["Ga", 0.0, 0.8333, 0.1575], ["Ga", 1.0, 0.3333, 0.1575], ["N", 0.0, 0.5, 0.1704], ["N", 0.1667, 0.8333, 0.1704], ["N", 0.0, 0.0, 0.1704], ["N", 0.1667, 0.3333, 0.1704], ["N", 0.3333, 0.6667, 0.1704], ["N", 0.3333, 0.1667, 0.1704], ["N", 0.5, 0.5, 0.1704], ["N", 0.6667, 0.8333, 0.1704], ["N", 0.5, 0.0, 0.1704], ["N", 0.6667, 0.3333, 0.1704], ["N", 0.8333, 0.6667, 0.1704], ["N", 0.8333, 0.1667, 0.1704], ["Ga", 0.0, 0.5, 0.21], ["Ga", 0.1667, 0.8333, 0.21], ["Ga", 0.0, 0.0, 0.21], ["Ga", 0.1667, 0.3333, 0.21], ["Ga", 0.3333, 0.6667, 0.21], ["Ga", 0.3333, 0.1667, 0.21], ["Ga", 0.5, 0.5, 0.21], ["Ga", 0.6667, 0.8333, 0.21], ["Ga", 0.5, 0.0, 0.21], ["Ga", 0.6667, 0.3333, 0.21], ["Ga", 0.8333, 0.6667, 0.21], ["Ga", 0.8333, 0.1667, 0.21], ["N", 0.1667, 0.6667, 0.2229], ["N", 0.3333, 1.0, 0.2229], ["N", 0.1667, 0.1667, 0.2229], ["N", 0.3333, 0.5, 0.2229], ["N", 0.5, 0.8333, 0.2229], ["N", 0.5, 0.3333, 0.2229], ["N", 0.6667, 0.6667, 0.2229], ["N", 0.8333, 1.0, 0.2229], ["N", 0.6667, 0.1667, 0.2229], ["N", 0.8333, 0.5, 0.2229], ["N", 0.0, 0.8333, 0.2229], ["N", 1.0, 0.3333, 0.2229], ["H", 0.3333, 1.0, 0.2435], ["H", 0.1667, 0.1667, 0.2435], ["H", 0.3333, 0.5, 0.2435], ["H", 0.5, 0.8333, 0.2435], ["H", 0.6667, 0.6667, 0.2435], ["H", 0.6667, 0.1667, 0.2435], ["H", 0.8333, 0.5, 0.2435], ["H", 0.0, 0.8333, 0.2435], ["H", 1.0, 0.3333, 0.2435], ["N", 0.5234, 0.5248, 0.6116], ["Si", 0.9553, 0.8375, 0.797], ["Si", 0.9342, 0.6587, 0.8392], ["Ca", 0.2415, 0.5489, 0.7002], ["Si", 0.0782, 0.1407, 0.8935], ["O", 0.2254, 0.7317, 0.7153], ["O", 0.5681, 0.8556, 0.8006], ["O", 0.1869, 0.1788, 0.7529], ["Ca", 0.7617, 0.9479, 0.9369], ["O", 0.846, 0.1725, 0.7022], ["O", 0.5277, 0.3843, 0.9125], ["O", 0.3738, 0.1692, 0.7869], ["Ca", 0.3894, 0.3526, 0.8775], ["O", 0.8634, 0.8796, 0.7769], ["Ca", 0.5335, 0.3485, 0.6422], ["O", 0.3705, 0.6611, 0.7691], ["O", 0.3877, 0.6562, 0.6663], ["Si", 0.9992, 0.1563, 0.6141], ["Si", 0.9239, 0.3085, 0.7704], ["O", 0.7004, 0.4012, 0.9625], ["O", 0.4062, 0.9226, 0.7753], ["O", 0.0705, 0.9799, 0.8122], ["Si", 0.2377, 0.0293, 0.676], ["O", 0.4766, 0.4931, 0.9627], ["Si", 0.4046, 0.7898, 0.7904], ["Ca", 0.2564, 0.9538, 0.8041], ["N", 0.9819, 0.1266, 0.6472], ["Ca", 0.0334, 0.6126, 0.8984], ["O", 0.1386, 0.4906, 0.9133], ["O", 0.5706, 0.4462, 0.6821], ["O", 0.1367, 0.3006, 0.88], ["Ca", 0.6754, 0.8679, 0.7522], ["Si", 0.7372, 0.1462, 0.7277], ["N", 0.2407, 0.0061, 0.9679], ["O", 0.9902, 0.5672, 0.8217], ["Si", 0.4284, 0.5532, 0.7591], ["O", 0.7112, 0.7418, 0.6488], ["O", 0.4656, 0.316, 0.7443], ["Ca", 0.7474, 0.4137, 0.6959], ["Ca", 0.4318, 0.8941, 0.6903], ["N", 0.8258, 0.6742, 0.6073], ["Ca", 0.3758, 0.3149, 0.704], ["N", 0.8499, 0.724, 0.822], ["O", 0.6076, 0.9719, 0.6605], ["Ca", 0.6756, 0.1359, 0.6285], ["O", 0.3515, 0.4116, 0.7784], ["Si", 0.6808, 0.6782, 0.6175], ["N", 0.2954, 0.7418, 0.8171], ["Ca", 0.0453, 0.8803, 0.9399], ["O", 0.0383, 0.4127, 0.7481], ["Ca", 0.7917, 0.967, 0.6781], ["Si", 0.203, 0.4787, 0.8842], ["O", 0.8614, 0.1606, 0.6026], ["Ca", 0.9475, 0.317, 0.6662], ["O", 0.5951, 0.9874, 0.7258], ["Ca", 0.4478, 0.0915, 0.7398], ["O", 0.1777, 0.3261, 0.9607], ["O", 0.2269, 0.8915, 0.6596], ["Ca", 0.5823, 0.6479, 0.6886], ["Ca", 0.0254, 0.117, 0.7872], ["O", 0.6303, 0.2981, 0.6053], ["O", 0.8592, 0.6019, 0.8685], ["Ca", 0.2006, 0.9707, 0.8732], ["O", 0.4859, 0.8428, 0.8954], ["Ca", 0.095, 0.6414, 0.7528], ["Si", 0.1559, 0.6487, 0.8361], ["Ca", 0.9808, 0.296, 0.9384], ["O", 0.2253, 0.1525, 0.904], ["Ca", 0.8377, 0.4831, 0.626], ["O", 0.6746, 0.8121, 0.6021], ["O", 0.594, 0.7536, 0.8569], ["Ca", 0.3549, 0.2607, 0.9426], ["Ca", 0.8134, 0.8033, 0.8687], ["O", 0.1475, 0.844, 0.6045], ["Ca", 0.3095, 0.4745, 0.6329], ["O", 0.0132, 0.5492, 0.6636], ["O", 0.89, 0.6294, 0.9363], ["N", 0.3794, 0.5538, 0.8898], ["O", 0.3847, 0.0363, 0.8452], ["Si", 0.5208, 0.7177, 0.8877], ["Ca", 0.0463, 0.2252, 0.7253], ["N", 0.1343, 0.5345, 0.8603], ["O", 0.0426, 0.788, 0.7776], ["Ca", 0.5094, 0.9075, 0.8466], ["Si", 0.8488, 0.4711, 0.9459], ["O", 0.1055, 0.7666, 0.8484], ["Ca", 0.6567, 0.5792, 0.9365], ["O", 0.0101, 0.4974, 0.6043], ["O", 0.5924, 0.6303, 0.7674], ["N", 0.8323, 0.1395, 0.7567], ["O", 0.964, 0.102, 0.9173], ["O", 0.7994, 0.1233, 0.963], ["O", 0.3223, 0.6491, 0.6061], ["Ca", 0.6229, 0.6841, 0.8117], ["Ca", 0.9277, 0.8273, 0.734], ["Ca", 0.5125, 0.805, 0.6306], ["O", 0.3578, 0.0707, 0.6988], ["O", 0.1427, 0.3001, 0.6043], ["N", 0.6593, 0.1498, 0.8347], ["O", 0.3592, 0.7291, 0.962], ["Ca", 0.9785, 0.8721, 0.6318], ["O", 0.8156, 0.3531, 0.784], ["Ca", 0.8947, 0.3365, 0.8296], ["O", 0.4007, 0.5299, 0.7269], ["Ca", 0.06, 0.7206, 0.6909], ["Si", 0.343, 0.2655, 0.7668], ["N", 0.8323, 0.8365, 0.9719], ["Ca", 0.3556, 0.8699, 0.9305], ["Ca", 0.7084, 0.4436, 0.7569], ["O", 0.8416, 0.3876, 0.9184], ["O", 0.8978, 0.6141, 0.7256], ["O", 0.0119, 0.009, 0.8729], ["N", 0.0765, 0.0042, 0.6864], ["Ca", 0.165, 0.677, 0.629], ["O", 0.9748, 0.4758, 0.9639], ["O", 0.4849, 0.977, 0.6053], ["Ca", 0.6414, 0.1084, 0.788], ["N", 0.5431, 0.3317, 0.8508], ["O", 0.0105, 0.0268, 0.6003], ["O", 0.1689, 0.8378, 0.9097], ["Ca", 0.3222, 0.5381, 0.9409], ["O", 0.7339, 0.3127, 0.6566], ["Si", 0.5328, 0.1859, 0.8417], ["Ca", 0.6902, 0.3877, 0.8867], ["N", 0.1675, 0.317, 0.6842], ["Si", 0.1249, 0.1651, 0.6674], ["N", 0.6807, 0.2595, 0.732], ["O", 0.657, 0.7446, 0.9072], ["N", 0.2778, 0.1666, 0.6531], ["O", 0.7497, 0.823, 0.7139], ["Ca", 0.3258, 0.027, 0.6197], ["O", 0.002, 0.2941, 0.7977]]}, "definitions": "The barrier for holes is the channel's valence edge less the insulator's, and that for electrons is the insulator's conduction edge less the channel's. By our own rule, the glass's valence edge passes over one filled level for every 20 anions, which in oxides usually puts it 0.2 to 0.7 eV under the highest, and with nitrogen can put it further. Its conduction edge passes over up to as many empty levels that are spread over fewer than ten atoms.", "run_times": ["r²SCAN and HSE06 on the channel's crystal (4 atoms): 11 s on 16 vCPUs (Intel Xeon).", "melt, quench and vibrations of the glass with PET-MAD, 6 runs (116 atoms): 1,782 to 2,125 s each on 4 vCPUs (AMD EPYC).", "r²SCAN relaxation of the glass in the DFT code, 6 runs (116 atoms): 128 to 1,029 s each on 16 vCPUs (AMD EPYC, Intel Xeon).", "levels of the glass in the DFT code, once with HSE06 and twice with dielectric-dependent PBE0, 6 runs (116 atoms): 261 to 667 s each on 16 vCPUs (AMD EPYC, Intel Xeon).", "melt and quench of the insulator on the channel with PET-MAD, 10 runs (300 atoms): 845 to 1,968 s each on 16 vCPUs (AMD EPYC, Intel Xeon).", "r²SCAN relaxation of the stack in the DFT code, 10 runs (390 atoms): 412 to 1,618 s each on 16 vCPUs (AMD EPYC, Intel Xeon)."]}